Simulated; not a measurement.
{"formula": "K2Mg(CO3)2", "space_group": "R-3m", "property": "relaxed structure and ground state", "method": {"name": "rev-vdW-DF2", "program": "VASP 6.6.1", "in_general": "The crystal is relaxed with density functional theory in VASP, a plane-wave PAW code, using rev-vdW-DF2, a nonlocal van der Waals functional, with spin. DFT starts from a learned potential's guess (PET-MAD or PET-OMat) where that lies near the starting structure, and from the starting structure too where the guess goes far. A few collinear magnetic orders are tried wherever a moment survives, and the relaxation keeps the starting symmetry unless such an order lowers it. All this is at 0 K, for perfectly ordered crystals, without zero-point energy, spin–orbit coupling or a Hubbard U. VASP gives the energies, forces and stresses, and our own optimiser moves the atoms and the cell, with the stress corrected for the finite cutoff."}, "values": {"volume_Å3_per_atom": 12.05, "density_g_per_cm3": 2.79, "formation_energy_eV_per_atom": -2.029, "band_gap_eV": 4.08, "least_direct_gap_eV": 4.08, "magnetic_order": "none"}, "structure": {"cell": {"a": 5.177, "c": 17.125}, "sites": [["K", "6c", 0, 0, 0.2106], ["Mg", "3a", 0, 0, 0], ["C", "6c", 0, 0, 0.4046], ["O", "18h", 0.1447, 0.8553, 0.5941]], "relaxed_in": "rev-vdW-DF2", "starting_structure": "a calculated one from the Materials Project", "before_relaxation": {"space_group": "R-3m", "cell": {"a": 5.16, "c": 17.102}, "sites": [["K", "6c", 0, 0, 0.2105], ["Mg", "3a", 0, 0, 0], ["C", "6c", 0, 0, 0.4041], ["O", "18h", 0.1446, 0.8554, 0.5947]]}}, "notes_on_the_results": {"notes": ["Relaxed K₂Mg(CO₃)₂: space group R-3m, 11 atoms in the primitive cell, 12.05 Å³ per atom, 2.79 g/cm³", "Neighbours: K has 9 O (6 at 2.73 and 3 at 2.91 Å) and 4 C (3 at 3.12 and 1 at 3.32 Å) [3 more O at 3.59 Å]. Mg has 6 O at 2.10 Å [MgO₆ octahedron]. C has 3 O at 1.30 Å and 4 K (3 at 3.12 and 1 at 3.32 Å). O has 1 C at 1.30 Å, 1 Mg at 2.10 Å and 3 K (2 at 2.73 and 1 at 2.91 Å). The shortest K–K distance is 3.35 Å and K–Mg 3.61 Å.", "Formation energy: −2.029 eV per atom, from bcc K (space group Im-3m), hcp Mg (space group P6_3/mmc), graphite (space group P6_3/mmc) and O₂ molecules.", "Magnetism: no moments survive from a start with parallel spins.", "Band gap (rev-vdW-DF2): 4.08 eV, direct, at Γ."]}, "run_times": {"this_calculation": ["VASP, rev-vdW-DF2 single point, 2 runs (11 atoms): 34 s (50 k-points, spin-polarised, light settings) and 67 s (196 k-points) on 16 vCPUs (AMD EPYC).", "The learned potential PET-OMat, finite-difference Hessian to precondition DFT's relaxation (11 atoms): 7 s on 4 vCPUs (Intel Xeon).", "VASP, rev-vdW-DF2 relaxation (11 atoms, 50 k-points, 3 steps): 70 s on 16 vCPUs (AMD EPYC).", "VASP, rev-vdW-DF2 single point with band energies (11 atoms, 108 k-points, bands at 68 k-points): 69 s on 16 vCPUs (AMD EPYC).", "Together these used 64 vCPU-minutes."]}}